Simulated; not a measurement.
{"formula": "Mg3TeO6", "space_group": "R3", "property": "point defect", "of": {"defect": "interstitial Mg"}, "method": {"name": "r²SCAN supercell at one k-point, searched from several starting structures in PBEsol, corrected for its size, and set against HSE06's band edges", "program": "VASP 6.6.1, with our DFT code for the band edges and the permittivity, and pydefect 0.10.1 for the correction"}, "notes": ["Charges from +2 to 0 were calculated, in a supercell of 80 atoms whose images lie 10.3 Å apart. There, at one mean-value k-point, away from Γ, VASP relaxed seven defect structures with PBEsol, and then, with r²SCAN, the best at each charge that the defect held. A relaxation stops, often at its first step in the second functional, once it is predicted to gain under 4 meV more in the first or 8 meV in the second, and that gain is counted. One that runs out of steps may have up to 50 meV left. The size correction (after Kumagai and Oba) uses a static permittivity of 8.3 to 10.4 by axis.", "Only its likeliest places were calculated, so a lower one may have been missed. Only the nearest neighbours are listed, so longer bonds may be left out. HSE06 often makes so wide a gap too narrow, by a few tenths of an eV or, in the widest, by over 2 eV, so levels may lie further from one edge or both than is given, and one just inside the true gap may be missed. The edges' error also passes into the formation energies of charged states, and of those with a shallow or localised carrier.", "The remaining notes are on the crystal's structure and ground state.", "The gap in r²SCAN is typically 20 to 30% too narrow, by our tests."], "caution": "Some of these results are doubtful; see the notes after them.", "values": {"host_band_gap_eV": 5.04, "stable_charges": [2, 0], "further_charges_may_be_stable": true, "transition_levels": [{"charges": "+2/0", "above_valence_band_eV": 3.89, "below_conduction_band_eV": 1.15}], "formation_energy_with_fermi_level_at_valence_band_top_eV": {"+2": -3.47, "+1": 0.54, "0": 4.3}, "formation_energy_with_fermi_level_in_mid_gap_eV": 1.57, "growth_for_these_energies": {"favours_the_defect": "most", "chemical_potentials_from_elements_at_0_K_eV": {"Mg": -4.14}, "in_equilibrium_with": ["elemental Te", "solid MgO from the Materials Project"]}, "opposite_growth": {"chemical_potentials_from_elements_at_0_K_eV": {"Mg": -5.16}, "in_equilibrium_with": ["O₂ gas at 1000 K and 1 bar", "solid Mg₂Te₃O₈ from the Materials Project"], "adds_to_formation_energy_eV": 1.02}, "capture_of_a_carrier": {"charge_before": 0, "captures": "hole", "zero_phonon_line_eV": 3.77, "relaxation_energy_eV": 1.17, "mean_phonon_energy_meV": 68, "huang_rhys_factor": 17.3, "classical_barrier_to_nonradiative_capture_eV": 1.44, "emission_peak_if_radiative_eV": 2.6, "emission_width_at_300_K_eV": 0.71}}, "structure": {"cell": {"a": 5.146, "c": 13.839}, "sites": [["Mg", "3a", 0, 0, 0], ["Mg", "3a", 0, 0, 0.2104], ["Mg", "3a", 0, 0, 0.4938], ["Te", "3a", 0, 0, 0.6991], ["O", "9b", 0.0352, 0.6983, 0.7698], ["O", "9b", 0.0451, 0.372, 0.2761]], "relaxed_in": "r²SCAN", "starting_structure": "a calculated one from the Open Quantum Materials Database"}, "ground_state": {"method": "r²SCAN", "program": "our DFT code", "energy_above_hull_meV_per_atom": 10, "magnetic_order": "none"}, "notes_on_the_results": {"notes": ["Aligned by the mean electrostatic potential, HSE06's valence-band top lies 0.87 eV below r²SCAN's, and its conduction-band bottom 0.28 eV above r²SCAN's, whose gap is 3.89 eV with the supercell's settings. These values leave out spin–orbit coupling, which hardly changes the ground state's gap. Unless it is said below, a deep level stays put while those edges move, so its depth changes by that edge's shift.", "The level (+2/0) takes more than one electron at once (negative U), and there the charge +1 lies 0.12 eV higher.", "At a charge of +2, it has 6 O at 2.02 to 2.06 Å and 1 Mg at 2.35 Å. At a charge of 0, it has 6 O at 2.07 to 2.12 Å and 1 Mg at 2.45 Å.", "From its element at 0 K, whatever else that would form, it costs 4.14 eV less.", "At a charge of 0 the defect can capture a hole from the valence-band top, which frees 3.77 eV. The atoms then move, by 1.8 amu^½ Å in mass-weighted distance, and give 1.17 eV to phonons, so the emission peaks at 2.60 eV. Of that relaxation, 0.36 eV is the correction for the cell's size, mostly for the ions' polarisation beyond it. The motion and its forces are only those within the cell. By the forces that set off that motion, the phonons' mean energy is 68 meV, and so the Huang–Rhys factor is 17. That makes the band 0.66 eV wide at half its height in the cold, and 0.71 eV at 300 K. The two states' parabolas cross 1.4 eV up, which is the classical barrier to capture without light. Any error in HSE06's gap passes into these energies. This capture is at the level (+1/0), 3.77 eV above the valence-band top and 1.27 eV below the conduction-band bottom. That isn't among the levels above, since the state at a charge of +1 misses being stable by 0.12 eV where it comes nearest. In that state, with one unpaired electron and 69% of the atoms' spin on one Te and three O, it has 6 O at 2.06 Å and 1 Mg at 2.40 Å. Stiff modes rule the phonons' mean energy, so the Huang–Rhys factor is a lower bound. The hole is taken from its band's edge, though by this method it first traps itself in this crystal, by 0.99 eV, which would lower the zero-phonon line by as much. In our tests in GaN, this method's emission peaks were 0.15 to 0.9 eV too low.", "No run was made at a negative charge, since the search stops where PBEsol shows no level of the defect's own for more electrons, so such a state isn't ruled out.", "O₂ is taken as no richer than at 1000 K and 1 bar, and all else is at 0 K. With the Fermi level less than 1.74 eV above the valence-band top its energy is below zero, so it would form until it had pushed the Fermi level back.", "The remaining notes are on the crystal's structure and ground state.", "The crystal lies 10 meV per atom above another structure of this formula, one from the Materials Project in space group R-3."], "on_the_method": {"known_error": "This sort of defect wasn't checked systematically, but donors' levels deeper than 0.1 eV were 0.4 eV from measured ones on average, and anion vacancies' 0.6 eV; formation energies were 0.5 eV off for Schottky and Frenkel pairs, nearly all in halides, and a like calculation of neutral oxygen vacancies was 0.8 eV off."}}, "run_times": {"this_property": ["Our DFT code, r²SCAN single point (10 atoms, 98 k-points): 8 s on 4 vCPUs (Intel Xeon).", "Our DFT code, HSE06 single point with band energies (10 atoms, 4×4×4 k-mesh, bands at 2 k-points): 26 s on 16 vCPUs (Intel Xeon).", "Our DFT code, r²SCAN single point with band energies (10 atoms, 6×6×6 k-mesh, bands at 4 k-points): 10 s on 4 vCPUs (Intel Xeon).", "Our DFT code, r²SCAN DFPT Γ-point phonons, permittivity and Born charges with their ground state (10 atoms, 98 k-points, further k-points of its own for the field's response): 26 s on 16 vCPUs (Intel Xeon).", "pydefect, finite-size charge corrections, 9 runs: 2 to 3 s each on 4 vCPUs (AMD EPYC), summing to 20 s.", "Its runs, timed or not, include those on the perfect crystal, and any on an element, but not those behind its hull of competing phases."]}}